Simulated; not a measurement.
{"material": "amorphous Si₄₁N₃₀B₂₉ at 2.800 g/cm³", "nominal_atomic_percent": {"B": 29.0, "N": 30.0, "Si": 41.0}, "how_its_cells_were_made": "Learned potentials (NEPs) cooled 6 melts of about 100 atoms (starting temperature 3200 to 3600 K) at 6.9 to 31 K/ps, at the stated density. Of several coolings of each, the amorphous one of lowest energy was annealed by the learned potential PET-MAD. The amorphous ones were 6 from NEP89. VASP, in r²SCAN+rVV10 without spin, then relaxed each glass's atoms at 0 K. Springs hindered gas molecules from forming while it was hot. The density is an input. So fast a quench leaves far more dangling bonds than a real film has, and the composition may really crystallise or unmix.", "cell": "Number 2 of 6. One cell's values scatter about the glass's.", "atoms_in_the_cell": {"B": 29, "N": 31, "Si": 42}, "structure": {"method": "A learned potential's quench, last relaxed in r²SCAN+rVV10 by our DFT code.", "cubic_cell_side_angstrom": 10.456, "positions_angstrom": {"B": [[9.24, 1.76, 0.2], [2.9, 2.99, 8.75], [4.74, 1.74, 5.05], [2.67, 2.81, 0.91], [6.24, 3.1, 10.14], [6.28, 7.48, 5.93], [1.37, 0.82, 1.97], [3.39, 8.48, 1.71], [7.02, 7.88, 4.36], [7.47, 9.64, 8.46], [4.25, 0.33, 1.07], [8.15, 6.07, 8.54], [4.26, 6.09, 1.65], [1.65, 2.88, 3.03], [5.89, 4.15, 1.5], [1.13, 6.72, 2.22], [2.67, 5.37, 8.24], [7.44, 1.23, 3.36], [6.54, 8.34, 0.87], [9.23, 6.48, 9.93], [1.42, 9.12, 3.06], [4.17, 4.52, 10.11], [7.42, 4.11, 0.75], [2.17, 8.56, 5.39], [9.94, 10.01, 6.62], [1.79, 10.01, 7.51], [3.24, 7.36, 3.53], [8.25, 5.05, 9.89], [4.27, 10.14, 3.45]], "N": [[4.79, 4.98, 0.96], [1.49, 2.52, 8.55], [1.64, 7.94, 9.7], [1.3, 5.94, 1.06], [2.18, 0.01, 8.83], [3.4, 9.65, 0.8], [3.34, 5.59, 9.49], [2.69, 7.31, 4.87], [3.31, 3.24, 10.13], [0.79, 9.93, 2.04], [2.43, 8.93, 6.79], [3.7, 3.33, 7.55], [2.77, 3.45, 2.26], [10.06, 0.77, 9.85], [2.08, 7.88, 2.52], [4.59, 0.65, 2.44], [3.96, 0.28, 4.83], [1.69, 1.44, 3.24], [4.21, 8.39, 8.9], [0.61, 0.26, 6.98], [4.21, 8.67, 3.05], [3.08, 6.23, 7.2], [1.77, 1.63, 0.81], [5.51, 3.74, 2.95], [3.83, 7.26, 0.86], [4.96, 8.2, 6.18], [1.66, 9.52, 4.43], [3.94, 6.11, 3.02], [5.5, 4.2, 9.27], [3.18, 4.42, 4.94], [1.96, 1.98, 5.82]], "Si": [[2.87, 9.19, 9.68], [8.45, 2.69, 4.34], [5.3, 1.32, 10.14], [6.27, 1.94, 6.48], [3.81, 4.41, 3.3], [3.75, 7.84, 7.31], [9.4, 3.43, 1.22], [8.39, 7.5, 1.0], [8.09, 0.32, 6.87], [9.02, 8.42, 4.24], [9.19, 9.77, 9.59], [8.12, 2.97, 9.52], [0.69, 2.04, 6.98], [9.78, 8.03, 6.65], [5.4, 3.85, 7.55], [2.17, 0.7, 4.68], [8.24, 0.75, 1.61], [5.16, 9.88, 5.93], [5.6, 1.91, 3.3], [5.99, 8.33, 2.75], [8.86, 2.68, 6.73], [2.42, 6.62, 10.43], [3.38, 2.95, 5.86], [2.4, 5.83, 5.67], [6.9, 10.08, 0.03], [1.22, 1.18, 9.69], [7.6, 7.79, 7.54], [9.56, 9.36, 1.99], [0.07, 5.07, 0.07], [6.4, 5.73, 9.52], [0.07, 5.95, 5.85], [6.35, 5.45, 6.06], [7.13, 10.06, 4.6], [10.3, 3.72, 3.35], [6.9, 4.45, 4.06], [0.82, 4.35, 8.36], [10.42, 7.87, 9.09], [10.21, 6.04, 3.57], [5.73, 0.3, 8.08], [8.6, 5.01, 6.88], [5.19, 7.58, 10.11], [7.93, 6.39, 3.09]]}}, "density": {"method": "It's an input.", "g_per_cm3": 2.8}, "pressure": {"method": "The static pressure at that density, in r²SCAN+rVV10 by our DFT code.", "known_error": "It was within 1.5 GPa of VASP's in 19 films. It depends on the quench, and isn't a prediction of a deposited film's stress.", "gpa": 3.0}, "thermal_conductivity": {"method": "Calculated by the harmonic theory of Allen and Feldman, in r²SCAN+rVV10 without spin, by our plane-wave PAW DFT code. That relaxed the cell's atoms again at its volume, to 0.003 eV/Å, and found its force constants by perturbation theory, at 500 eV and the k-point (¼, ¼, ¼). They were interpolated to 4×4×4 wavevectors. The long-ranged forces of the Born charges are left out in this cell, where the filled and empty levels at that k-point, which may be a defect's, lie within 0.5 eV, and the levels there are smeared by 0.05 eV. A mode's diffusivity sums its couplings to the others by the heat flux, and we gave that sum's delta function a Gaussian's standard deviation of 1.6 meV, which is four spacings of the lower half of the modes. The modes have Bose–Einstein statistics, and the structure is frozen at every temperature. Anharmonicity, the long free paths of sound waves, any electrons' heat and a film's interfaces are left out.", "known_error": "It failed its check, and can read far too low. For 17 films of silicon nitride, silicon and carbon at room temperature, it gave a median 0.7 of the measured value, and 0.4 to 1.0 for eight in ten. It told them apart no better than one constant does. Hydrogenated silicon came out at a third of the measured value, and a bulk diamond-like carbon at under a tenth. Three carbon films read 0.8 to 1.5 at room temperature, and 0.4 to 0.9 at 100 K.", "cautions": ["Some of these results are doubtful; see the notes after them."], "at_300_k_w_per_m_k": 1.03, "along_x_y_and_z_at_300_k_w_per_m_k": [0.817, 1.12, 1.16], "by_temperature_w_per_m_k": {"100 K": 0.457, "150 K": 0.686, "200 K": 0.846, "250 K": 0.956, "300 K": 1.03, "400 K": 1.13, "500 K": 1.19, "600 K": 1.23}, "notes_on_the_results": {"cautions": ["In this cell, halving or doubling the Gaussian changes the value at 100 K by 20%."]}}, "run_times": ["r²SCAN+rVV10 relaxation, perturbation theory and Allen–Feldman sums in our DFT code (102 atoms): 361 s on 16 vCPUs (AMD EPYC)."]}